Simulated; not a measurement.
{"formula": "Cs2RbScF6", "space_group": "I4/m", "property": "refractive index and optical absorption", "method": {"name": "r²SCAN by independent particles, moved to HSE06's gap, without excitons, local fields, phonons or spin–orbit coupling", "program": "dft", "known_error": "In our tests on 54 crystals with direct gaps over 1.2 eV, it missed the refractive index measured below the gap by 3% on average, while Abbe numbers were about a quarter too high, and absorption near the edge was often only half the measured."}, "notes": ["The onsets rest on HSE06's gap, which is too narrow in such halides, and leave out excitons, which lower a real edge and so take back part of that error. In our tests on five, that gap lay from 1.5 eV under the measured edge of absorption to 0.3 above it.", "The remaining notes are on the crystal's structure and ground state.", "The gap of a halide in r²SCAN is typically 25 to 35% too narrow, by our tests."], "values": {"refractive_index_at_long_wavelengths": 1.49, "electronic_permittivity": 2.22, "refractive_index_at_589_nm": 1.5, "birefringence_at_long_wavelengths": 0.001, "birefringence_at_589_nm": 0.001, "abbe_number": 83, "onset_of_direct_absorption_at_1_per_μm_eV": 9.01, "onset_above_band_gap_eV": 0.21, "onset_of_direct_absorption_at_10_per_μm_eV": 9.31, "direct_absorption_at_589_nm_per_μm": 0, "efficiency_of_an_ideal_solar_cell_0.5_μm_thick_by_direct_absorption_percent": 0.0}, "structure": {"cell": {"a": 6.595, "c": 9.444}, "sites": [["Cs", "4d", 0, 0.5, 0.25], ["Rb", "2a", 0, 0, 0], ["Sc", "2b", 0, 0, 0.5], ["F", "4e", 0, 0, 0.2857], ["F", "8h", 0.2501, 0.3228, 0]], "relaxed_in": "r²SCAN", "starting_structure": "a calculated one from the Alexandria database"}, "ground_state": {"method": "r²SCAN", "program": "dft", "energy_above_hull_meV_per_atom": 0, "magnetic_order": "none"}, "notes_on_the_results": {"notes": ["Every transition is moved up by 1.22 eV, which makes the least direct gap 8.87 eV, as in HSE06. The band gap in HSE06 is 8.80 eV, and without phonons nothing is absorbed between the two.", "The transition across r²SCAN's least direct gap, at Γ, is forbidden or nearly so: its Kane energy 2|p|²/m is under 0.01 eV. The first transition at that point whose mean Kane energy is 1 eV or more lies 0.13 eV higher.", "The polarisations' onsets lie close together: their spread, from where one reaches 1 per μm to where all do, is 0.03 eV.", "Up to 16 eV, the mean ε₂, smoothed by 0.1 eV, has peaks of 3.6 at 9.6 eV, 2.6 at 11.5 eV, 2.6 at 12.3 eV and 2.9 at 15.0 eV."]}, "run_times": {"this_property": ["HSE06 single point with band energies (10 atoms, 3×3×3 k-mesh, bands at 8 k-points): 10 s on 16 vCPUs (Intel Xeon).", "r²SCAN single point with independent-particle optics (10 atoms, 75 k-points, 94 bands, k·p interpolation between the k-points): 43 s on 4 vCPUs (Intel Xeon).", "r²SCAN single point with independent-particle optics (10 atoms, 75 k-points, 1 k-point for the optics, 37 empty bands): 15 s on 4 vCPUs (Intel Xeon).", "Together these used 6.5 vCPU-minutes."]}}